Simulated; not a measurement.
{"formula": "BaCa2Zr2O7", "space_group": "Imm2", "property": "electric field gradients and quadrupole couplings", "method": {"name": "r²SCAN", "program": "dft", "known_error": "In our tests on 74 crystals, 83 quadrupole couplings of various elements lay typically 10% from the measured ones, and within 25% four times in five, though small ones can be far off."}, "notes": ["The gradients are for atoms at rest. Vzz is the tensor's principal value of largest size. A coupling is the size of eQVzz/h, for the isotope's tabulated quadrupole moment Q (Stone, IAEA, INDC(NDS)-0833, 2021). A site's number counts its element's sites in the structure's order.", "The remaining notes are on the crystal's structure and ground state.", "The gap in r²SCAN is typically 20 to 30% too narrow, by our tests."], "structure": {"cell": {"a": 4.332, "b": 18.405, "c": 4.399}, "sites": [["Ba", "2a", 0, 0, 0], ["Ca", "4d", 0, 0.252, 0.4727], ["Zr", "4d", 0, 0.3898, 0.9941], ["O", "2b", 0, 0.5, 0.9494], ["O", "4d", 0, 0.1137, 0.472], ["O", "4d", 0, 0.2766, 0.9712], ["O", "4d", 0, 0.3867, 0.4623]], "relaxed_in": "r²SCAN", "starting_structure": "a calculated one from the Alexandria database"}, "values": {"sites": {"Ba": {"Vzz_1e21_V_per_m2": -4.51, "asymmetry": 0.32, "isotope": "137Ba", "quadrupole_coupling_size_MHz": 25.7, "highest_NQR_line_MHz": 13.1}, "Ca": {"Vzz_1e21_V_per_m2": 3.14, "asymmetry": 0.13, "isotope": "43Ca", "quadrupole_coupling_size_MHz": 3.1, "highest_NQR_line_MHz": 0.662}, "Zr": {"Vzz_1e21_V_per_m2": -9.23, "asymmetry": 0.35, "isotope": "91Zr", "quadrupole_coupling_size_MHz": 39.3, "highest_NQR_line_MHz": 11.5}, "O1": {"Vzz_1e21_V_per_m2": -2.03, "asymmetry": 0.03, "Vzz_axis": "along b (towards a neighbouring Zr)", "isotope": "17O", "quadrupole_coupling_size_MHz": 1.26, "highest_NQR_line_MHz": 0.378}, "O2": {"Vzz_1e21_V_per_m2": -0.99, "asymmetry": 0.33, "Vzz_axis": "at 88° to its shortest bond (to Zr)", "isotope": "17O", "quadrupole_coupling_size_MHz": 0.611, "highest_NQR_line_MHz": 0.18}, "O3": {"Vzz_1e21_V_per_m2": 0.44, "asymmetry": 0.21, "Vzz_axis": "at 53° to its shortest bond (to Zr)", "isotope": "17O", "quadrupole_coupling_size_MHz": 0.27, "highest_NQR_line_MHz": 0.08}, "O4": {"Vzz_1e21_V_per_m2": -1.03, "asymmetry": 0.27, "Vzz_axis": "along a", "isotope": "17O", "quadrupole_coupling_size_MHz": 0.638, "highest_NQR_line_MHz": 0.189}}}, "ground_state": {"method": "r²SCAN", "program": "dft", "energy_above_hull_meV_per_atom": 105, "magnetic_order": "none"}, "notes_on_the_results": {"notes": ["By Löwdin's projections, O1's p orbital along the axis of Vzz holds 1.65 electrons, and the two across it 1.66 each on average; O2's p orbital along the axis of Vzz holds 1.70 electrons, and the two across it 1.66 each on average; O4's p orbital along the axis of Vzz holds 1.69 electrons, and the two across it 1.66 each on average. These counts move charge from anions to cations, so they compare only between sites with like neighbours, and to about 0.03 electron. In our tests an imbalance of under 0.2 electron followed the gradient poorly."]}, "run_times": {"this_property": ["r²SCAN single point with electric field gradients (12 atoms, 243 k-points): 22 s on 4 vCPUs (AMD EPYC).", "r²SCAN single point (12 atoms, 243 k-points): 32 s on 4 vCPUs (AMD EPYC).", "Together these used 3.6 vCPU-minutes."]}}